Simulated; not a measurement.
{"formula": "BN", "space_group": "P6_3mc", "property": "surface energy and band edges", "of": {"face": "(2 1 -3 0)", "termination": "BN, with BN at 0.28 Å beneath it as cut"}, "method": {"name": "r²SCAN on a slab, with HSE06 for the band edges that are marked so", "program": "dft", "known_error": "In our tests on ten faces, ionisation energies were on average 0.4 eV off in HSE06 and 0.8 in r²SCAN, and up to 1.1 and 1.7 too low (MgO), and seven faces' affinities 0.3 and 0.4 eV off on average, and up to 0.9 and 1.2; the surface energy is untested."}, "notes": ["The band edges are the crystal's own, and leave out the face's states in the gap.", "The cut breaks 21.2 B–N (1.56 Å) bonds per nm², for the two new faces together.", "The slab is bare and stoichiometric. A learned potential (PET-OMat) chose its cut and starting positions, from which r²SCAN relaxed it, with its middle held. A reconstruction may have been missed.", "The remaining notes are on the crystal's structure and ground state.", "The gap in r²SCAN is typically 20 to 30% too narrow, by our tests."], "values": {"surface_energy_J_per_m2": 2.35, "ionisation_energy_eV": 6.65, "electron_affinity_eV": 0.9, "ionisation_energy_hse06_eV": 7.22, "electron_affinity_hse06_eV": 0.69, "gap_at_face_eV": 4.47, "empty_surface_states_below_conduction_bottom_eV": 1.29, "tensile_surface_stress_averaged_over_directions_N_per_m": -1.0, "outer_atoms_move_out_from_slab_middle_A": {"B": -0.22, "N": -0.04}}, "measured": ["Measured on BN (cubic, F-43m): electron affinity -0.3 eV."], "structure": {"cell": {"a": 2.544, "c": 4.208}, "sites": [["B", "2b", "1/3", "2/3", 0], ["N", "2b", "1/3", "2/3", 0.3746]], "relaxed_in": "r²SCAN", "starting_structure": "a calculated one from the Materials Project", "slab": {"atoms": 80, "thickness_A": 16.7, "surface_cell": {"a": 4.21, "b": 6.73, "gamma": 90.0}}}, "ground_state": {"method": "r²SCAN", "program": "dft", "energy_above_hull_meV_per_atom": 78, "magnetic_order": "none"}, "notes_on_the_results": {"notes": ["The remaining notes are on the crystal's structure and ground state.", "The crystal lies 78 meV per atom above another structure of this formula, a measured one (COD 9008997) in space group P6_3/mmc, whose strongest bonds, judged by their lengths, form layers."]}, "run_times": {"this_property": ["The learned potential PET-OMat, first guess at the structure, which DFT may not use (4 atoms): 13 s on 4 vCPUs (AMD EPYC).", "The learned potential PET-OMat, screening and relaxations of candidate slabs, 3 runs (at most 128 atoms): from 44 s (1 face) to 3.8 min (12 faces) on 16 vCPUs (AMD EPYC), summing to 6.2 min.", "r²SCAN relaxation in a fixed cell, 6 runs (cell with vacuum): from 6 s (32 atoms, 16 k-points, 4 steps) to 26 s (80 atoms, 12 k-points, 3 steps) on 16 vCPUs, summing to 78 s.", "r²SCAN single point, 10 runs: from 4 s (4 atoms, 440 k-points) to 34 s (48 atoms, 25 k-points, cell with vacuum) on 4 vCPUs (Intel Xeon), summing to 2.8 min.", "r²SCAN single point, 2 runs (15 k-points, cell with vacuum): 6 s (52 atoms) and 13 s (80 atoms) on 16 vCPUs (AMD EPYC).", "r²SCAN single point with band energies, 3 runs (cell with vacuum): from 20 s (80 atoms, 15 k-points, bands at 26 k-points) to 47 s (48 atoms, 25 k-points, bands at 39 k-points) on 16 vCPUs, summing to 1.7 min.", "r²SCAN single point with band energies (4 atoms, 320 k-points, bands at 1 k-point): 3 s on 4 vCPUs (Intel Xeon).", "HSE06 single point with band energies, 2 runs (4 atoms, 320 k-points, bands at 1 k-point): 6 to 11 s each on 16 vCPUs (Intel Xeon).", "HSE06 single point, 3 runs (cell with vacuum): from 10 s (28 atoms, 15 k-points) to 19 s (32 atoms, 9 k-points) on 16 vCPUs, summing to 47 s.", "Together these used 3.0 vCPU-hours.", "These runs were for 3 cuts of its faces together."]}}